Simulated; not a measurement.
{"formula": "SrCaSe2", "space_group": "P4/nmm", "property": "point defect", "of": {"defect": "Ca on Sr's site"}, "method": {"name": "DD-RSH-CAM supercell at one k-point, with the atoms held where r²SCAN+rVV10 left them after a search in PBEsol, and corrected for its size", "program": "VASP 6.6.1, with our DFT code for the band gap and the permittivities, and pydefect 0.10.1 for the correction"}, "notes": ["Charges from +2 to −2 were calculated, in a supercell of 48 atoms whose images lie 9.6 Å apart. There, at one mean-value k-point, away from Γ, VASP relaxed 17 defect structures with PBEsol, and then, with r²SCAN+rVV10, the best at each charge that the defect held. A relaxation stops, often at its first step in the second functional, once it is predicted to gain under 4 meV more in the first or 8 meV in the second, and that gain is counted. One that runs out of steps may have up to 50 meV left. The size correction (after Kumagai and Oba) uses a static permittivity of 10.7 to 11.3 by axis.", "An electron that might trap itself beside it wasn't sought. Only the nearest neighbours are listed, so longer bonds may be left out.", "The remaining notes are on the crystal's structure and ground state.", "The gap in r²SCAN+rVV10 is typically 20 to 30% too narrow, by our tests."], "caution": "The crystal's structure or ground state is in some doubt; see the notes after the results.", "values": {"host_band_gap_eV": 3.62, "stable_charges": [0], "transition_levels": []}, "structure": {"origin_choice": 2, "cell": {"a": 4.31, "c": 12.135}, "sites": [["Sr", "2c", 0.25, 0.25, 0.1284], ["Ca", "2c", 0.25, 0.25, 0.6216], ["Se", "2c", 0.25, 0.25, 0.3809], ["Se", "2c", 0.25, 0.25, 0.8688]], "relaxed_in": "r²SCAN+rVV10", "starting_structure": "a calculated one from the Open Quantum Materials Database"}, "ground_state": {"method": "r²SCAN+rVV10", "program": "our DFT code", "energy_above_hull_meV_per_atom": 20, "magnetic_order": "none"}, "notes_on_the_results": {"notes": ["VASP then ran DD-RSH-CAM on one of the defect's structures and on the perfect cell, with the atoms held. Those are the states that were stable in r²SCAN or might become so, and the hybrid hasn't tested any other charge. The valence-band top is the perfect cell's highest level, moved by r²SCAN's step from its k-point to the true top, and the gap of 3.6 eV is DD-RSH-CAM's by our DFT code. DD-RSH-CAM's share of exact exchange falls from 100% at short range to 20% at long range, which is the inverse of the crystal's electronic permittivity, and is half way between at 0.4 Å.", "The defect is neutral at every Fermi level, with no level found in the gap. No positive state was found to be stable in the gap. No negative state was found to be stable in the gap.", "Counting from the valence-band top, the study from r²SCAN+rVV10's energies, in HSE06's gap of 3.0 eV, has no level in the gap.", "At a charge of 0, it has 6 Se at 2.97 to 3.09 Å, where Sr had 6 Se at 3.05 to 3.15 Å.", "The remaining notes are on the crystal's structure and ground state.", "Another structure of this formula, one from Alexandria in space group R-3m, lies 10 meV per atom below the crystal."], "on_the_method": {"known_error": "This sort of defect wasn't checked systematically, but donors' levels deeper than 0.1 eV were 0.4 eV from measured ones on average, and anion vacancies' 0.2 eV."}}, "run_times": {"this_property": ["Our DFT code, r²SCAN DFPT permittivity and Born charges with their ground state (8 atoms, 100 k-points, further k-points of its own for the field's response): 14 s on 16 vCPUs (AMD EPYC).", "Our DFT code, RPA@r²SCAN dielectric matrix at one q-point with its ground state (8 atoms, 4 k-points, 941 empty bands, 150 eV screening cutoff): 25 s on 16 vCPUs (Intel Xeon).", "Our DFT code, DD-RSH-CAM single point (8 atoms, 50 k-points): 23 s on 16 vCPUs (AMD EPYC).", "Our DFT code, DD-RSH-CAM's screened stand-in single point with band energies (8 atoms, 50 k-points, bands at 2 k-points): 75 s on 16 vCPUs (Intel Xeon).", "Our DFT code, r²SCAN single point, 2 runs (8 atoms): 6 s (50 k-points) and 8 s (243 k-points) on 4 vCPUs (AMD EPYC).", "Our DFT code, r²SCAN single point with band energies, 4 runs (8 atoms): from 6 s (50 k-points, bands at 5 k-points) to 13 s (50 k-points, bands at 40 k-points) on 4 vCPUs (AMD EPYC), summing to 35 s.", "Our DFT code, HSE06 single point with band energies (8 atoms, 50 k-points, bands at 2 k-points): 43 s on 16 vCPUs (AMD EPYC).", "Our DFT code, r²SCAN DFPT Γ-point phonons, permittivity and Born charges with their ground state (8 atoms, 100 k-points, further k-points of its own for the field's response): 31 s on 16 vCPUs (AMD EPYC).", "pydefect, finite-size charge corrections, 18 runs: 2 to 3 s each on 4 vCPUs, summing to 39 s.", "Its runs, timed or not, include those on the perfect crystal, and the semilocal search for the defect's structures."]}}